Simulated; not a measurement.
{"series": "The residual resistivity of amorphous Rh–B", "what_changes": "the share of B", "about": "These values are gathered from the members' own records, and the series may have further members that aren't given here. A pair of members is compared in the methods that have both. The methods disagree on it if two put it in opposite orders, each by more than any stated margin, and it's otherwise too close to tell if one is within that margin. Signs are counted likewise. A percentage is null where the mean size is within the margin. Agreement between methods doesn't show that they're right.", "quantities": [{"quantity": "the residual resistivity, in µΩ·cm", "methods_and_checks": ["The Kubo–Greenwood formula on plane-wave DFT in VASP, with our own extrapolation from an added scattering rate η to none, in three glasses of about 140 atoms that a learned potential quenched, with their atoms at rest after relaxations by a learned potential and then PBEsol. The cells' scatter leaves a value unsure by several per cent or more, in all the methods alike, so close members' order is unsure. We haven't tested the size of the glass's cell, or the speed of its quench. This method missed its lab check on glasses. r²SCAN (or PBEsol, for one with moments) was off by a factor of 1.5 on average, where our limit for passing is 1.35, against the measured resistivities of 14 amorphous alloys of transition metals with Si, Al or N. It was too low for 12 of them, and sevenfold too low for the richest in Si. It also put two of Ti with Si in the wrong order, among three pairs that differ only in composition. All were of two elements, only one had N, and none had Cu, Ru, Rh, Ir, B, C, O or two transition metals."], "members": [{"member": "20.0 at.% B", "r²SCAN": 77.4, "PBEsol": 76.4, "LDA": 76.2}, {"member": "35.0 at.% B", "note": "A relaxation stopped early, with forces of up to 0.16 eV/Å and pressures of up to 0.2 GPa.", "r²SCAN": 106.0, "PBEsol": 105.0, "LDA": 104.0}], "agreement": {"margin": 10.0, "all methods": {"on_each_member's_sign": {"agree": 2, "disagree": 0}, "on_each_pair's_order": {"agree": 1, "disagree": 0}}, "PBEsol against r²SCAN": {"on_each_member's_sign": {"agree": 2, "disagree": 0}, "on_each_pair's_order": {"agree": 1, "disagree": 0}, "mean_difference": -1.0, "mean_absolute_difference_as_percent_of_the_mean_size": 1.1, "mean_absolute_difference_in_changes_between_members_as_percent_of_their_mean_size": 0.0}, "LDA against r²SCAN": {"on_each_member's_sign": {"agree": 2, "disagree": 0}, "on_each_pair's_order": {"agree": 1, "disagree": 0}, "mean_difference": -1.6, "mean_absolute_difference_as_percent_of_the_mean_size": 1.7, "mean_absolute_difference_in_changes_between_members_as_percent_of_their_mean_size": 2.8}}}]}